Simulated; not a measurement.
{"formula": "CsLiAuSb", "space_group": "R3m", "property": "relaxed structure and formation energy", "method": {"name": "r²SCAN+rVV10", "program": "dft"}, "notes": ["The values with spin–orbit coupling rest on a further run, with no atom moved. All the others leave it out.", "The hull is built from a list of measured and predicted phases of these elements, in the same method. Most of those were relaxed by a learned potential and then loosely by DFT, which in a few left the potential's cell as it was.", "In our tests the cohesive energies of 22 transition metals missed by 0.4 eV per atom on average, and a compound carries its elements' errors in proportion.", "The formation energy is relative to bcc Cs, bcc Li, fcc Au and rhombohedral Sb.", "Our list of phases has no other structure of this formula, so none was compared.", "Its two gaps alone don't show whether spin–orbit coupling has inverted the bands."], "caution": "Some of these results are doubtful; see the notes after them.", "values": {"formation_energy_eV_per_atom": -0.571, "energy_above_hull_meV_per_atom": 42, "cohesive_energy_eV_per_atom": 2.82, "band_gap_eV": 0.0, "states_at_fermi_level_per_eV_per_atom": 0.02, "unenhanced_sommerfeld_coefficient_mJ_per_K2_per_mol_of_atoms": 0.06, "density_g_per_cm3": 6.1, "volume_Å3_per_atom": 31.23, "magnetic_order": "none", "formation_energy_with_spin_orbit_eV_per_atom": -0.572, "band_gap_with_spin_orbit_eV": 0.16, "dimensions_of_bonding": 3, "is_polar": true, "nearest_neighbours_Å": {"Au–Sb": 2.76, "Li–Sb": 2.76, "Cs–Li": 3.33}, "neighbours": {"Cs": "4 Li (1 at 3.33 and 3 at 4.10 Å), 4 Au (1 at 3.54 and 3 at 3.95 Å) and 6 Sb (3 at 4.13 and 3 at 4.29 Å)", "Li": "3 Sb at 2.76 Å, 3 Au at 2.79 Å and 4 Cs (1 at 3.33 and 3 at 4.10 Å)", "Au": "3 Sb at 2.76 Å, 3 Li at 2.79 Å and 4 Cs (1 at 3.54 and 3 at 3.95 Å)", "Sb": "3 Au at 2.76 Å, 3 Li at 2.76 Å and 6 Cs (3 at 4.13 and 3 at 4.29 Å)"}, "lowest_mixture_of_other_formulas": [{"formula": "Cs3Au3Sb2", "space_group": "R-3m", "share_of_atoms": 0.667, "formation_energy_eV_per_atom": -0.554, "structure_is_by_analogy": true}, {"formula": "Li3Sb", "space_group": "P6_3/mmc", "share_of_atoms": 0.333, "formation_energy_eV_per_atom": -0.729, "structure_is_from": "the Materials Project"}], "energy_above_that_mixture_meV_per_atom": 42}, "structure": {"cell": {"a": 4.754, "c": 19.15}, "sites": [["Cs", "3a", 0, 0, 0], ["Li", "3a", 0, 0, 0.174], ["Au", "3a", 0, 0, 0.8151], ["Sb", "3a", 0, 0, 0.4944]], "relaxed_in": "r²SCAN+rVV10", "before_relaxation": {"source": "a calculated one from the Alexandria database", "space_group": "R3m", "cell": {"a": 4.83, "c": 19.78}, "sites": [["Cs", "3a", 0, 0, 0], ["Li", "3a", 0, 0, 0.1744], ["Au", "3a", 0, 0, 0.8181], ["Sb", "3a", 0, 0, 0.4851]]}}, "notes_on_the_results": {"notes": ["DFT reaches this structure both by itself and after a learned potential has taken the relaxation's first steps. No distortion of lower symmetry was looked for, except any that an order of spins or orbitals brings, so the crystal may be unstable against one.", "The states at the Fermi level are averaged over about 0.1 eV. Its bands overlap so little that this average may be what gives it most of them, so they and the Sommerfeld coefficient are only rough.", "No moments survive from a start with parallel spins.", "It has no gap, as the valence and conduction bands overlap, by at least 0.05 eV.", "Its bands, in r²SCAN+rVV10, touch or overlap only slightly, and that functional can close a real gap."], "on_the_method": {"known_error": "On compounds with a large volume per atom in our tests, it missed measured formation enthalpies by 0.06 eV per atom and volumes by 1.7% on average. Its competing phases and elements may have used any of our builds. Put on one zero, their energies agreed within 0.13 meV per atom in nine of ten, but about one magnetic run in fifty ended in another state."}}, "run_times": {"relaxation_and_ground_state": ["The learned potential PET-MAD, first guess at the structure, which DFT may not use (4 atoms): 16 s on 4 vCPUs (AMD EPYC).", "r²SCAN+rVV10 single point, 4 runs (4 atoms): from 7 s (108 k-points, spin-polarised) to 11 s (320 k-points, light settings) on 4 vCPUs (Intel Xeon), summing to 36 s.", "r²SCAN+rVV10 relaxation, 2 runs (4 atoms): 14 s (320 k-points, 5 steps) and 17 s (196 k-points, 4 steps) on 4 vCPUs (Intel Xeon).", "r²SCAN+rVV10 relaxation (4 atoms, 1,936 k-points, 6 steps): 21 s on 16 vCPUs (Intel Xeon).", "r²SCAN+rVV10 single point with band energies, 2 runs (4 atoms, 320 k-points): 7 s (bands at 6 k-points) and 20 s (bands at 196 k-points) on 4 vCPUs (Intel Xeon).", "r²SCAN+rVV10 single point with band energies (4 atoms, 320 k-points, bands at 663 k-points): 11 s on 16 vCPUs (Intel Xeon).", "r²SCAN+rVV10 single point with density of states (4 atoms, 1,323 k-points): 8 s on 16 vCPUs (Intel Xeon).", "r²SCAN+rVV10+SOC single point with density of states (4 atoms, 1,323 k-points): 57 s on 16 vCPUs (Intel Xeon).", "r²SCAN+rVV10+SOC single point with band energies, 2 runs (4 atoms, 1,323 k-points): 16 s (bands at 8 k-points) and 32 s (with a search for the band edges over many further k-points) on 16 vCPUs (Intel Xeon).", "Together these used 46 vCPU-minutes."]}}